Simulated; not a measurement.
{"formula": "C10H8MnO6", "space_group": "C2/c", "property": "altermagnetism and spin splitting", "method": {"name": "r²SCAN+rVV10", "program": "dft", "known_error": "Its classing of a given order agreed with a second analysis for all 137 antiferromagnets in our tests, so it is as sure as the calculated order and structure."}, "notes": ["The remaining notes are on the crystal's structure and ground state.", "Without a U, the gap in r²SCAN+rVV10 of a compound with moments on an open d shell can be several times too narrow.", "r²SCAN+rVV10 can choose the wrong magnetic order, or give one to a crystal that really has none."], "structure": {"cell": {"a": 16.601, "b": 8.506, "c": 7.215, "beta": 98.23}, "sites": [["Mn", "4e", 0, 0.0892, 0.25], ["H", "8f", 0.0469, 0.3945, 0.0245], ["H", "8f", 0.1336, 0.5066, 0.1258], ["H", "8f", 0.1465, 0.3256, 0.006], ["H", "8f", 0.2453, 0.1019, 0.7907], ["C", "8f", 0.1011, 0.1282, 0.6085], ["C", "8f", 0.1092, 0.3889, 0.0947], ["C", "8f", 0.1759, 0.1952, 0.5478], ["C", "8f", 0.1767, 0.2787, 0.3794], ["C", "8f", 0.2492, 0.168, 0.6644], ["O", "8f", 0.0313, 0.1619, 0.5206], ["O", "8f", 0.1051, 0.3041, 0.2648], ["O", "8f", 0.1093, 0.0363, 0.747]], "relaxed_in": "r²SCAN+rVV10", "starting_structure": "a measured one from the Crystallography Open Database"}, "values": {"is_altermagnet": false, "largest_spin_moment_within_a_sphere_μB": 4.06}, "ground_state": {"method": "r²SCAN+rVV10", "program": "dft", "energy_above_hull_meV_per_atom": 239, "magnetic_order": "antiferromagnetic"}, "notes_on_the_results": {"notes": ["In the calculated order, spins are opposed in all of the Mn–Mn pairs at 3.91 Å. The real crystal's pattern can be another.", "It isn't an altermagnet, since an inversion takes one spin's atoms to the other's, which makes the two spins' bands the same at every k-point. None of the orders that were searched is one."]}}